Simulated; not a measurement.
{"material": "amorphous As₁₀Se₇₆S₁₄", "family": "infrared chalcogenide glasses", "design": {"base": "Se", "second": "S", "second_percent": 14, "third": "As", "third_percent": 10, "fourth": null, "fourth_percent": 0}, "nominal_atomic_percent": {"As": 10.0, "S": 14.0, "Se": 76.0}, "method": "One cell of this glass, which learned potentials quenched from the melt and DFT then relaxed. One cell's values scatter about the glass's. The melts were cooled under a load, which was chosen to bring six trial glasses near their measured densities. So fast a quench leaves more disorder than a real glass has, and the composition may really crystallise or unmix. VASP then calculated the cells in r²SCAN+rVV10 at one k-point, without spin. A cell counts as relaxed if no force is over 0.15 eV/Å. A learned potential proposes how the ions follow a strain or a field, and directions in which it slides are pinned. That can leave one cell's modulus a fifth too high. The moduli are Voigt's averages, an upper bound. Neighbours are counted within 0.4 Å of the sum of their covalent radii but not across four-membered rings, and their means are over the atoms. The mean bond length averages each kind of bond's median. The formation energy is from the elements' crystals and molecules, whose runs had their own cutoff and k-meshes, with no correction. The electrons' responses are plain r²SCAN's. The spectrum is of independent electrons on a finer mesh, with the empty bands raised by HSE06's shift. Tauc's line is fitted where α is 100,000 to 400,000 per cm. The index is at 1550 nm, from that spectrum alone. The index leaves out the defects' absorption, below the Tauc gap or under 0.25 eV in r²SCAN. A nearly gapless cell's index can be a fifth from the others'.", "check_against_measurements": {"summary": "Against measurements on chalcogenide films and glasses, this method's mean error, and its root-mean-square error in a change, were: density 3% low and 4% (32 cases, and 1 with no value); Young's modulus 14% low and 20% (32 cases); index 7% high and 11% (18 cases); dielectric constant κ 4% high and 24% (8 cases, and 2 with no value); Tauc gap 22% low and 29% (27 cases). Over amorphous materials of all sorts, they were 1% high and 2% for 50 bond lengths, and 1% high and 13% for 53 coordination numbers. Between like materials the Tauc gap did no better than predicting no change. There were too few cases to judge dielectric constant κ. No formation energy or thermal conductivity was compared.", "properties": {"density": {"bar": "met", "least_change_taken_as_resolved": "10%"}, "Young's modulus": {"bar": "missed, with an error in a change of 20%, against a bar of 13% and 44% for predicting no change", "least_change_taken_as_resolved": "22%"}, "refractive index": {"bar": "missed, with an error in a change of 11%, against a bar of 3.5% and 22% for predicting no change", "least_change_taken_as_resolved": "13%"}, "mean bond length": {"bar": "missed, with an error in a change of 2.7% among films, against a bar of 2% and 22% for predicting no change", "least_change_taken_as_resolved": "4%"}, "mean coordination number": {"bar": "missed, with an error in a change of 13% (15% among films), against a bar of 10% and 69% for predicting no change", "least_change_taken_as_resolved": "17%"}}, "failed": {"Tauc gap, between like materials": "an error in a change of 29%, against a bar of 9% and 24% for predicting no change"}}, "atoms_in_the_cell": {"As": 10, "S": 14, "Se": 76}, "density_g_per_cm3": 3.868, "youngs_modulus_gpa": 11.383, "mean_coordination": 2.1, "mean_bond_length_angstrom": 2.339, "formation_energy_ev_per_atom": 0.069, "static_dielectric_constant": 7.952, "refractive_index": 2.569, "tauc_gap_ev": 1.614, "bulk_modulus_gpa": 9.074, "shear_modulus_gpa": 4.409, "electronic_dielectric_constant": 6.425, "hse06_gap_between_levels_at_gamma_ev": 1.788, "failures": [], "structure_from_the_learned_potential": {"cubic_cell_side_angstrom": 14.421, "positions_angstrom": {"As": [[13.076, 5.84, 0.814], [6.059, 10.011, 10.038], [12.898, 9.964, 7.113], [1.128, 7.785, 8.579], [14.079, 10.363, 10.763], [3.778, 2.61, 7.401], [6.456, 1.022, 3.548], [4.583, 6.503, 4.307], [6.385, 4.111, 5.975], [3.789, 3.465, 2.844]], "S": [[14.368, 6.085, 2.674], [2.041, 0.426, 11.797], [3.74, 11.948, 12.175], [13.15, 9.681, 3.449], [11.984, 4.895, 7.233], [9.666, 9.672, 1.658], [4.487, 2.325, 14.263], [3.051, 8.018, 9.688], [10.975, 6.06, 1.612], [2.399, 12.854, 2.821], [6.574, 1.05, 5.866], [5.071, 3.918, 13.248], [4.346, 7.014, 12.925], [11.941, 5.77, 5.395]], "Se": [[7.828, 2.055, 9.969], [10.068, 4.821, 10.898], [0.594, 13.993, 3.364], [8.669, 9.6, 6.434], [4.066, 1.191, 3.631], [6.468, 1.117, 0.269], [12.164, 6.458, 8.814], [5.984, 4.268, 2.706], [1.941, 14.167, 13.908], [6.111, 12.685, 7.343], [8.075, 2.73, 0.096], [6.481, 7.648, 9.728], [14.048, 3.642, 12.497], [10.173, 8.776, 4.856], [0.994, 13.438, 10.546], [3.787, 10.031, 4.995], [8.677, 1.464, 6.255], [10.728, 12.788, 8.62], [2.984, 7.858, 5.607], [5.635, 9.484, 3.68], [11.713, 12.227, 12.178], [11.608, 0.041, 3.87], [9.871, 6.422, 4.904], [8.982, 0.528, 11.436], [1.16, 8.152, 14.371], [11.808, 2.04, 4.943], [7.91, 4.028, 11.216], [8.865, 3.258, 2.274], [8.238, 10.865, 10.535], [13.226, 8.134, 0.141], [14.389, 7.994, 10.717], [0.92, 9.999, 7.514], [0.687, 1.459, 6.555], [14.226, 0.499, 0.072], [6.564, 12.992, 3.662], [11.275, 0.703, 8.526], [5.7, 3.773, 8.282], [1.615, 11.067, 1.771], [10.272, 5.656, 13.869], [4.472, 8.469, 1.899], [5.167, 5.739, 0.222], [3.892, 13.49, 7.123], [12.946, 11.685, 14.11], [11.232, 0.629, 1.486], [9.893, 9.691, 8.424], [10.878, 1.605, 12.123], [5.613, 8.795, 13.027], [3.696, 0.646, 8.829], [12.96, 12.09, 8.23], [5.551, 13.256, 11.904], [1.459, 4.995, 11.916], [9.658, 9.283, 13.843], [0.481, 10.808, 13.059], [7.273, 11.847, 12.575], [7.291, 12.414, 1.523], [12.543, 1.188, 10.359], [2.069, 3.923, 8.497], [4.288, 10.031, 0.162], [4.699, 7.409, 8.19], [9.584, 11.846, 1.733], [0.037, 2.833, 0.27], [11.751, 10.068, 11.262], [2.721, 11.689, 10.296], [0.318, 13.662, 5.667], [3.043, 3.859, 10.68], [8.756, 3.866, 6.355], [1.667, 6.131, 1.314], [3.203, 4.67, 4.981], [0.921, 9.545, 3.445], [14.094, 2.699, 4.869], [12.746, 11.192, 5.021], [5.802, 10.396, 7.66], [9.981, 6.9, 9.511], [11.128, 2.915, 1.599], [6.499, 6.52, 5.831], [8.538, 7.252, 13.766]]}}, "structure_relaxed_by_dft": {"cubic_cell_side_angstrom": 14.567, "positions_angstrom": {"As": [[12.655, 6.016, 0.807], [6.054, 9.993, 10.164], [13.222, 10.107, 7.231], [1.29, 7.852, 8.63], [14.284, 10.371, 10.902], [4.112, 2.42, 7.532], [6.03, 0.563, 3.688], [4.416, 6.391, 4.206], [6.372, 3.884, 5.344], [3.541, 3.232, 2.962]], "S": [[13.972, 6.022, 2.715], [2.043, 0.394, 11.717], [3.796, 12.169, 12.393], [13.339, 9.612, 3.633], [12.759, 5.612, 8.247], [10.06, 11.14, 1.913], [4.892, 2.087, 14.146], [3.27, 7.957, 9.66], [10.694, 6.608, 1.785], [2.147, 12.99, 2.713], [6.521, 0.887, 5.906], [5.139, 3.834, 13.296], [4.067, 6.86, 13.05], [13.121, 6.524, 6.465]], "Se": [[7.656, 2.217, 9.039], [10.131, 4.172, 11.05], [0.449, 14.208, 3.486], [8.695, 8.92, 6.325], [3.682, 0.984, 3.864], [7.097, 1.181, 14.365], [12.058, 7.055, 9.794], [5.796, 3.884, 2.709], [1.707, 14.384, 13.842], [6.229, 12.609, 7.415], [8.338, 3.081, 14.435], [6.564, 7.589, 9.904], [14.221, 3.848, 12.387], [10.489, 8.496, 4.878], [1.147, 13.469, 10.449], [4.117, 9.886, 4.967], [8.677, 1.211, 5.589], [10.9, 12.749, 8.912], [3.048, 7.802, 5.638], [5.549, 9.107, 3.347], [12.005, 12.369, 12.056], [11.664, 0.949, 4.863], [11.309, 6.319, 5.164], [9.597, 0.531, 11.75], [1.003, 7.438, 14.348], [12.47, 2.915, 5.827], [8.093, 3.251, 11.154], [8.781, 3.384, 2.214], [8.176, 11.015, 10.658], [13.435, 8.226, 0.189], [0.408, 8.05, 10.893], [1.072, 10.118, 7.619], [1.093, 1.274, 6.884], [14.137, 0.65, 14.262], [5.991, 12.7, 3.804], [10.96, 0.494, 8.351], [6.1, 3.786, 8.271], [1.267, 11.243, 1.709], [9.583, 6.568, 14.424], [3.925, 8.453, 1.711], [4.776, 5.621, 0.221], [4.076, 13.579, 7.401], [13.175, 11.933, 14.051], [11.909, 1.251, 2.527], [9.68, 9.397, 8.388], [11.368, 1.822, 11.778], [5.322, 8.64, 13.053], [4.128, 0.621, 9.117], [13.152, 12.258, 8.34], [5.635, 13.44, 12.152], [1.655, 4.979, 11.867], [10.327, 10.178, 14.506], [0.519, 10.83, 13.162], [7.361, 11.967, 12.691], [6.649, 12.357, 1.57], [12.632, 1.381, 9.625], [2.477, 3.911, 8.48], [4.04, 9.996, 14.558], [4.932, 7.316, 8.214], [8.91, 12.987, 1.552], [14.497, 2.963, 14.555], [11.894, 10.124, 11.337], [2.921, 11.729, 10.47], [0.357, 13.8, 5.777], [3.287, 3.767, 10.723], [8.754, 3.634, 5.359], [1.266, 5.765, 1.622], [3.161, 4.516, 5.073], [0.936, 9.525, 3.296], [0.209, 2.891, 5.46], [13.046, 11.237, 5.115], [5.759, 10.338, 7.762], [9.723, 7.306, 9.515], [11.119, 3.424, 2.212], [6.56, 6.274, 5.414], [8.518, 8.661, 14.418]]}}, "run_times": ["melt and quench on a learned NEP in LAMMPS, and an anneal on PET-MAD-S 1.6, 6 runs (100 atoms): 787 to 885 s each on 4 vCPUs (Intel Xeon).", "r²SCAN+rVV10 relaxation in VASP, 6 runs (100 atoms): 703 to 8,028 s each on 16 vCPUs (AMD EPYC, Intel Xeon).", "r²SCAN response to a field in VASP, with no result: 177 s on 16 vCPUs (AMD EPYC).", "r²SCAN+rVV10 elastic constants in VASP, 6 runs (100 atoms): 784 to 10,342 s each on 16 vCPUs (AMD EPYC, Intel Xeon).", "HSE06 levels in VASP, 4 runs (100 atoms): 215 to 1,399 s each on 16 vCPUs (AMD EPYC, Intel Xeon).", "r²SCAN optical spectrum in VASP, 4 runs (100 atoms): 638 to 3,190 s each on 16 vCPUs (AMD EPYC, Intel Xeon).", "r²SCAN response to a field in VASP, 3 runs (100 atoms): 2,208 to 4,276 s each on 16 vCPUs (AMD EPYC).", "r²SCAN+rVV10 force constants in VASP, 3 runs (100 atoms): 806 to 933 s each on 16 vCPUs (AMD EPYC, Intel Xeon)."]}